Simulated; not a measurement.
{"series": "Core levels after adsorption of the compounds MMe3 on bare monoclinic HfO₂(-111)", "what_changes": "the central atom M", "about": "These values are gathered from the members' own records, and the series may have further members that aren't given here. A pair of members is compared in the methods that have both. The methods disagree on it if two put it in opposite orders, each by more than any stated margin, and it's otherwise too close to tell if one is within that margin. Signs are counted likewise. A percentage is null where the mean size is within the margin. Agreement between methods doesn't show that they're right.", "quantities": [{"quantity": "shift of the named atom's line from the free molecule's, in eV", "methods_and_checks": ["Plane-wave PAW DFT in VASP 6.6.1, as the difference of total energies with and without a core hole, corrected on a surface for the hole's periodic images. Each functional takes the same structure, which r²SCAN+rVV10 in our DFT code relaxed, mostly from a learned potential's proposal. Each element's binding energies are tied to one measured line, so the functionals' agreement on their size shows little, and it's their changes between members that test them. The runs have a frozen core, and on our test molecules r²SCAN's 2p shifts of Al, Si, P and S were on average 6 to 7% larger than all-electron PySCF's, by up to 0.6 eV, and some metals' were off by as large a share or more. A small shift whose initial- and final-state parts nearly cancel can be off by a larger one. A member with unlike atoms of an element gives the sort that its note names. Unless the quantity names an element, that atom can be of another element from one member to the next, as the one that binds comes first. Outside metals each face has its own zero, its vacuum level, so a change of binding energy between faces includes that of their potentials, and spectra wouldn't show it as it stands. Members can differ in their site and coverage, and their own records have the known errors."], "members": [{"member": "AlMe3", "note": "2p3/2 of Al in AlMe3, bonded to 3 C, and to O of the surface; counted from free AlMe3's Al bonded to 3 C; its sort is unchecked against measurements", "r²SCAN": -1.83, "HSE06": -1.86, "PBEsol": -1.89}, {"member": "GaMe3", "note": "2p3/2 of Ga in GaMe3, bonded to 3 C, and to O of the surface; counted from free GaMe3's Ga bonded to 3 C; its sort is unchecked against measurements", "r²SCAN": -1.81, "HSE06": -1.81, "PBEsol": -1.82}, {"member": "InMe3", "note": "3d5/2 of In in InMe3, bonded to 3 C, and to O of the surface; counted from free InMe3's In bonded to 3 C; its sort is unchecked against measurements", "r²SCAN": -1.39, "HSE06": -1.4, "PBEsol": -1.42}], "agreement": {"margin": 0.1, "all methods": {"on_each_member's_sign": {"agree": 3, "disagree": 0}, "on_each_pair's_order": {"agree": 2, "disagree": 0, "too_close_to_tell": 1}}, "HSE06 against r²SCAN": {"on_each_member's_sign": {"agree": 3, "disagree": 0}, "on_each_pair's_order": {"agree": 2, "disagree": 0, "too_close_to_tell": 1}, "mean_difference": -0.0133, "mean_absolute_difference_as_percent_of_the_mean_size": 0.8, "mean_absolute_difference_in_changes_between_members_as_percent_of_their_mean_size": 6.8}, "PBEsol against r²SCAN": {"on_each_member's_sign": {"agree": 3, "disagree": 0}, "on_each_pair's_order": {"agree": 2, "disagree": 0, "too_close_to_tell": 1}, "mean_difference": -0.0333, "mean_absolute_difference_as_percent_of_the_mean_size": 2.0, "mean_absolute_difference_in_changes_between_members_as_percent_of_their_mean_size": 11.4}}}, {"quantity": "C 1s binding energy from the clean face's vacuum level, in eV", "methods_and_checks": ["Plane-wave PAW DFT in VASP 6.6.1, as the difference of total energies with and without a core hole, corrected on a surface for the hole's periodic images. Each functional takes the same structure, which r²SCAN+rVV10 in our DFT code relaxed, mostly from a learned potential's proposal. Each element's binding energies are tied to one measured line, so the functionals' agreement on their size shows little, and it's their changes between members that test them. The runs have a frozen core, and on our test molecules r²SCAN's 2p shifts of Al, Si, P and S were on average 6 to 7% larger than all-electron PySCF's, by up to 0.6 eV, and some metals' were off by as large a share or more. A small shift whose initial- and final-state parts nearly cancel can be off by a larger one. A member with unlike atoms of an element gives the sort that its note names. Unless the quantity names an element, that atom can be of another element from one member to the next, as the one that binds comes first. Outside metals each face has its own zero, its vacuum level, so a change of binding energy between faces includes that of their potentials, and spectra wouldn't show it as it stands. Members can differ in their site and coverage, and their own records have the known errors."], "members": [{"member": "AlMe3", "note": "1s of C in AlMe3, bonded to 3 H and Al, and to Hf of the surface; its sort is unchecked against measurements", "r²SCAN": 288.63, "HSE06": 288.66, "PBEsol": 288.71}, {"member": "GaMe3", "note": "1s of C in GaMe3, bonded to 3 H and Ga, and to Hf of the surface; its sort is unchecked against measurements", "r²SCAN": 288.63, "HSE06": 288.67, "PBEsol": 288.72}, {"member": "InMe3", "note": "1s of C in InMe3, bonded to 3 H and In, and to Hf of the surface; its sort is unchecked against measurements", "r²SCAN": 288.58, "HSE06": 288.63, "PBEsol": 288.68}], "agreement": {"margin": 0.1, "all methods": {"on_each_member's_sign": {"agree": 3, "disagree": 0}, "on_each_pair's_order": {"agree": 0, "disagree": 0, "too_close_to_tell": 3}}, "HSE06 against r²SCAN": {"on_each_member's_sign": {"agree": 3, "disagree": 0}, "on_each_pair's_order": {"agree": 0, "disagree": 0, "too_close_to_tell": 3}, "mean_difference": 0.04, "mean_absolute_difference_as_percent_of_the_mean_size": 0.0, "mean_absolute_difference_in_changes_between_members_as_percent_of_their_mean_size": null}, "PBEsol against r²SCAN": {"on_each_member's_sign": {"agree": 3, "disagree": 0}, "on_each_pair's_order": {"agree": 0, "disagree": 0, "too_close_to_tell": 3}, "mean_difference": 0.09, "mean_absolute_difference_as_percent_of_the_mean_size": 0.0, "mean_absolute_difference_in_changes_between_members_as_percent_of_their_mean_size": null}}}, {"quantity": "shift from the substrate's own line, of a surface atom that the species has changed, in eV", "methods_and_checks": ["Plane-wave PAW DFT in VASP 6.6.1, as the difference of total energies with and without a core hole, corrected on a surface for the hole's periodic images. Each functional takes the same structure, which r²SCAN+rVV10 in our DFT code relaxed, mostly from a learned potential's proposal. Each element's binding energies are tied to one measured line, so the functionals' agreement on their size shows little, and it's their changes between members that test them. The runs have a frozen core, and on our test molecules r²SCAN's 2p shifts of Al, Si, P and S were on average 6 to 7% larger than all-electron PySCF's, by up to 0.6 eV, and some metals' were off by as large a share or more. A small shift whose initial- and final-state parts nearly cancel can be off by a larger one. A member with unlike atoms of an element gives the sort that its note names. Unless the quantity names an element, that atom can be of another element from one member to the next, as the one that binds comes first. Outside metals each face has its own zero, its vacuum level, so a change of binding energy between faces includes that of their potentials, and spectra wouldn't show it as it stands. Members can differ in their site and coverage, and their own records have the known errors."], "members": [{"member": "AlMe3", "note": "4f7/2 of surface Hf bonded to 6 O, and to C of the species; its sort is unchecked against measurements", "r²SCAN": 0.03, "HSE06": 0.04, "PBEsol": 0.01}, {"member": "GaMe3", "note": "4f7/2 of surface Hf bonded to 6 O, and to C of the species; its sort is unchecked against measurements", "r²SCAN": 0.07, "HSE06": 0.1, "PBEsol": 0.05}, {"member": "InMe3", "note": "4f7/2 of surface Hf bonded to 6 O, and to C of the species; its sort is unchecked against measurements", "r²SCAN": 0.05, "HSE06": 0.07, "PBEsol": 0.04}], "agreement": {"margin": 0.1, "all methods": {"on_each_member's_sign": {"agree": 0, "disagree": 0, "too_close_to_tell": 3}, "on_each_pair's_order": {"agree": 0, "disagree": 0, "too_close_to_tell": 3}}, "HSE06 against r²SCAN": {"on_each_member's_sign": {"agree": 0, "disagree": 0, "too_close_to_tell": 3}, "on_each_pair's_order": {"agree": 0, "disagree": 0, "too_close_to_tell": 3}, "mean_difference": 0.02, "mean_absolute_difference_as_percent_of_the_mean_size": null, "mean_absolute_difference_in_changes_between_members_as_percent_of_their_mean_size": null}, "PBEsol against r²SCAN": {"on_each_member's_sign": {"agree": 0, "disagree": 0, "too_close_to_tell": 3}, "on_each_pair's_order": {"agree": 0, "disagree": 0, "too_close_to_tell": 3}, "mean_difference": -0.0167, "mean_absolute_difference_as_percent_of_the_mean_size": null, "mean_absolute_difference_in_changes_between_members_as_percent_of_their_mean_size": null}}}]}